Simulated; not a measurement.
{"formula": "NaBrCl3", "space_group": "P1", "property": "effective masses", "method": {"name": "r²SCAN+rVV10 without spin–orbit coupling or phonons, as the bare bands' conductivity masses, averaged over each edge's carriers at 300 K", "program": "The DFT code and BoltzTraP2 26.3.1", "known_error": "In our tests against HSE06 with spin–orbit coupling, r²SCAN's mean masses were 8% off for the electrons of 12 semiconductors and 13% off for the holes of nine, which were mostly too light."}, "notes": ["A carrier's mass is the harmonic mean over directions.", "The distance to the next band is the least at one k-point, among the states within 0.1 eV of the edge.", "Values are capped at 50 mₑ. A heavier mass is only rough, and the interpolation's noise can make it far too light.", "Coordinates of k are in the reciprocal axes of the conventional cell.", "The remaining notes are on the crystal's structure and ground state.", "The gap of a halide in r²SCAN+rVV10 is typically 25 to 35% too narrow, by our tests."], "caution": "Some of these results are doubtful; see the notes after them.", "structure": {"cell": {"a": 5.095, "b": 7.26, "c": 7.753, "alpha": 100.03, "beta": 89.56, "gamma": 103.38}, "sites": [["Na", "1a", 0, 0, 0], ["Na", "1a", 0.4514, 0.8828, 0.4909], ["Br", "1a", 0.4023, 0.2385, 0.3227], ["Br", "1a", 0.8298, 0.4092, 0.7508], ["Cl", "1a", 0.2537, 0.7367, 0.138], ["Cl", "1a", 0.499, 0.5998, 0.9718], ["Cl", "1a", 0.592, 0.0968, 0.8235], ["Cl", "1a", 0.8002, 0.4218, 0.2744], ["Cl", "1a", 1.0238, 0.7185, 0.692], ["Cl", "1a", 0.9503, 0.9707, 0.355]], "relaxed_in": "r²SCAN+rVV10", "starting_structure": "a calculated one from the Open Quantum Materials Database"}, "values": {"electron_mass_mₑ": 2.2, "electron_masses_by_direction_mₑ": {"along [110]": 0.75, "at 6° from [101]": 38, "at 13° from [1−1−1]": "over 50"}, "electron_density_of_states_mass_mₑ": 7.7, "effective_density_of_conduction_states_at_300_K_per_cm3": 5.4e+20, "conduction_bottom_at": "near k = (0.15, 0.33, −0.15)", "distance_to_the_next_conduction_band_eV": 0.15, "hole_mass_mₑ": 2.6, "hole_masses_by_direction_mₑ": {"along a": 0.91, "at 10° from the normal to the ac plane": 33, "normal to the ab plane": "over 50"}, "hole_density_of_states_mass_mₑ": 7.2, "effective_density_of_valence_states_at_300_K_per_cm3": 4.9e+20, "valence_top_at": "zone-boundary point k = (0.5, 0, 0)", "distance_to_the_next_valence_band_eV": 0.19}, "ground_state": {"method": "r²SCAN+rVV10", "program": "dft", "energy_above_hull_meV_per_atom": 71, "magnetic_order": "none"}, "notes_on_the_results": {"notes": ["Electrons, whose edge lies at a point near k = (0.15, 0.33, −0.15): 0.75 mₑ along [110], 38.2 at 6° from [101] and 74 at 13° from [1−1−1], with a harmonic mean of 2.19. Their density-of-states mass, with all bands and valleys, is 7.71 mₑ. At the edge's own wavevector, the next band lies 0.36 eV higher. Among the states within 0.1 eV of the edge, that vertical distance falls to about 0.15 eV.", "Holes, whose edge lies at the zone-boundary point k = (0.5, 0, 0): 0.91 mₑ along a, 33.3 at 10° from the normal to the ac plane and 1000 normal to the ab plane, with a harmonic mean of 2.65. Their density-of-states mass, with all bands and valleys, is 7.25 mₑ. At the edge's own wavevector, the next band lies 0.45 eV lower. Among the states within 0.1 eV of the edge, that vertical distance falls to about 0.19 eV.", "HSE06 puts the conduction bottom at zone-boundary point k = (0, 0.5, 0), so the electrons' masses may differ from these.", "The remaining notes are on the crystal's structure and ground state.", "The crystal's relaxation moved far from the starting structure."]}, "run_times": {"this_property": ["r²SCAN+rVV10 single point with band energies, 5 runs (10 atoms, 40 k-points): from 10 s (bands at 110 k-points) to 31 s (bands at 320 k-points) on 16 vCPUs (Intel Xeon), summing to 1.8 min.", "r²SCAN+rVV10 single point with band energies (10 atoms, 40 k-points, bands at 1 k-point): 14 s on 4 vCPUs (Intel Xeon).", "BoltzTraP2, band interpolation and Boltzmann transport (10 atoms, 4 bands, 631 irreducible k-points): 8 s on 4 vCPUs (Intel Xeon).", "Together these used 30 vCPU-minutes."]}}